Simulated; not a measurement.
{"material": "amorphous Ti₈₅Pb₈Nb₇ oxide", "nominal_atomic_percent": {"Nb": 2.37, "O": 66.16, "Pb": 2.71, "Ti": 28.76}, "how_its_cells_were_made": "The learned potential PET-MAD-S 1.6 cooled 6 melts of about 100 atoms (starting temperature 3000 to 3400 K) at 65 to 74 K/ps, with its pressure corrected to DFT's, to 45% of their starting temperature, and then to 300 K in a few ps. VASP, in r²SCAN+rVV10 without spin, then relaxed each glass's atoms and volume at 0 K. Springs kept the hot anions from pairing. So fast a quench leaves more disorder than a real glass has, and the composition may really crystallise or unmix.", "cells": 6, "density": {"method": "The volume that VASP's r²SCAN+rVV10 gave after the learned potential's quench.", "known_error": "It was 4% from the measured density (root mean square) in 45 oxide glasses and dense films.", "g_per_cm3": 4.56}, "thermal_conductivity": {"method": "Calculated by the harmonic theory of Allen and Feldman, in r²SCAN+rVV10 without spin, by our plane-wave PAW DFT code. That relaxed each cell's atoms again at its volume, to 0.003 eV/Å, and found its force constants by perturbation theory, at 500 eV and Γ. They were interpolated to 4×4×4 wavevectors, with the long-ranged forces of the Born charges. A mode's diffusivity sums its couplings to the others by the heat flux, and we gave that sum's delta function a Gaussian's standard deviation of 1.2 meV, which is four spacings of the lower half of the modes. The modes have Bose–Einstein statistics, and the structure is frozen at every temperature. Anharmonicity, the long free paths of sound waves, any electrons' heat and a film's interfaces are left out.", "known_error": "It usually reads low, and it failed its check on films. For about 55 bulk oxide glasses at room temperature, it gave a median 0.8 of the measured value, and 0.65 to 1.1 for eight in ten. About a quarter of those were measured as diffusivities, which we multiplied by our own heat capacities. For 19 oxide and nitride films the median was 0.8 too, but that range was 0.5 to 1.6, and it predicted the changes between one laboratory's films no better than assuming none. In–Zn and In–Ga–Zn oxides read 0.45 to 0.75, and no oxide of Hf or Zr could be checked. Other temperatures are nearly unchecked, and the cold values can be much lower still, as Si₃N₄'s was at 100 K.", "numerical_tests": "In tests on three to fourteen oxide cells each, other k-points, a higher cutoff or HSE06 moved the value at 300 K by under 2%. Twice the atoms moved Al₂O₃'s by 2%, and SiO₂'s by −1 ± 8%. VASP's force constants, with our own sum, agreed within 3% in two cells.", "cautions": ["Some of these results are doubtful; see the notes after them."], "at_300_k_w_per_m_k": 1.08, "its_standard_error_over_the_cells": 0.02, "by_cell_at_300_k_w_per_m_k": {"1": 1.08, "2": 1.08, "3": 1.07, "4": 1.05, "5": 1.02, "6": 1.18}, "thermal_diffusivity_at_300_k_mm2_per_s": 0.417, "by_temperature_w_per_m_k": {"100 K": 0.479, "150 K": 0.709, "200 K": 0.876, "250 K": 0.995, "300 K": 1.08, "400 K": 1.19, "500 K": 1.25, "600 K": 1.29}, "notes_on_the_results": {"cautions": ["In cells 2, 3 and 6, some interpolated modes away from Γ are imaginary, and are left out."]}}, "minimum_thermal_conductivity": {"method": "Cahill and Pohl's formula, for comparison, with the speeds of sound from Voigt's averages of VASP's r²SCAN+rVV10 elastic constants. For those a learned potential proposed how the ions follow a strain.", "known_error": "For about 75 oxides and nitrides, the value at 300 K was a median 1.0 times the measured one, and 0.7 to 1.6 for eight in ten. Such cells' Young's moduli average about a fifth under the measured ones, so the speeds are probably a tenth low.", "longitudinal_and_transverse_speeds_km_per_s": [5.62, 2.9], "at_300_k_w_per_m_k": 1.1, "at_high_temperature_w_per_m_k": 1.2}, "thermodynamics": {"method": "Our harmonic sums over the same r²SCAN+rVV10 modes of our DFT code, at constant volume.", "known_error": "They weren't checked against measurements. They leave out anharmonicity, expansion, the glass transition and the configurational entropy.", "heat_capacity_j_per_g_k": {"100 K": 0.215, "150 K": 0.34, "200 K": 0.439, "250 K": 0.513, "300 K": 0.568, "400 K": 0.639, "500 K": 0.68, "600 K": 0.705}, "vibrational_entropy_at_300_k_j_per_k_and_mole_of_atoms": 18.4, "zero_point_energy_mev_per_atom": 72.1}, "vibrations": {"method": "Our sums over the same harmonic r²SCAN+rVV10 modes and Allen–Feldman diffusivities of our DFT code, with the cells pooled. A participation ratio is 1 where all atoms share a mode's energy equally.", "known_error": "They weren't checked against measurements. In four cells of various glasses, VASP's wavenumbers agreed within about 5 cm⁻¹ (root mean square). So small a cell describes the lowest band poorly, and overstates a localised mode's participation ratio.", "columns": ["per cent of the modes", "their mean diffusivity in mm²/s", "per cent of the conductivity at 300 K", "their mean participation ratio at Γ", "per cent of the infrared intensity at Γ, by the Born charges of every cell"], "by_wavenumber_per_cm": {"0 to 50": [2.0, 0.625, 4.0, 0.06, 0.3], "50 to 100": [5.2, 0.53, 8.9, 0.2, 1.2], "100 to 150": [6.9, 0.538, 11.7, 0.41, 2.3], "150 to 200": [8.4, 0.492, 12.7, 0.44, 4.3], "200 to 250": [9.0, 0.462, 12.2, 0.46, 6.3], "250 to 300": [8.9, 0.427, 10.8, 0.47, 9.8], "300 to 350": [8.2, 0.415, 9.1, 0.47, 10.4], "350 to 400": [7.4, 0.378, 7.0, 0.45, 8.8], "400 to 450": [7.4, 0.335, 5.8, 0.42, 10.5], "450 to 500": [7.1, 0.314, 4.8, 0.41, 10.0], "500 to 550": [6.1, 0.307, 3.7, 0.38, 9.5], "550 to 600": [5.3, 0.301, 2.9, 0.35, 8.2], "600 to 650": [4.6, 0.273, 2.0, 0.32, 7.4], "650 to 700": [2.8, 0.236, 1.0, 0.28, 3.4], "700 to 750": [2.3, 0.311, 0.9, 0.31, 1.5], "750 to 800": [2.7, 0.328, 1.0, 0.29, 2.2], "800 to 850": [2.8, 0.316, 0.9, 0.24, 1.7], "850 to 900": [1.8, 0.282, 0.5, 0.14, 1.4], "900 to 950": [0.9, 0.195, 0.1, 0.06, 0.7], "950 to 1000": [0.1, 0.069, 0.0, null, 0.0]}}, "dielectric_response": {"method": "Perturbation theory in r²SCAN+rVV10 by our DFT code, on a shifted 2×2×2 mesh, with the ions' part from the harmonic modes at Γ. One soft mode can dominate that part in a cell, so these are medians over every cell.", "known_error": "These weren't themselves checked against measurements. In 356 oxide cells both constants were a median 2% above those of a method in VASP, whose static constant erred by about 25% against measured oxides. That one was 1.6 to 1.8 times too high for five of nine films with much La or Zr, and only 0.4 to 0.6 of the four highest measured constants, those of Nb₂O₅, SrTa₂O₆, LaLuO₃ and a bismuth borate.", "electronic_dielectric_constant": 5.57, "static_dielectric_constant": 39.1, "mean_born_charges_e": {"Nb": 6.64, "O": -2.71, "Pb": 3.55, "Ti": 5.37}}, "run_times": ["r²SCAN+rVV10 relaxation, perturbation theory with a field and Allen–Feldman sums in our DFT code, 6 runs (100 to 102 atoms): 520 to 636 s each on 16 vCPUs (AMD EPYC)."]}